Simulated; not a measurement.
{"material": "amorphous SiO₂/largely crystalline HfO₂ with an oxide layer of Ta", "family": "dipole layers between amorphous silica and largely crystalline hafnia", "design": {"dopant": "Ta", "codopant": null, "share": 50}, "added_cations_1e14_per_cm2": {"Ta": 7.26}, "method": "Learned potentials made this structure. NEP89 quenched the two films, and PET-MAD relaxed them, and then, with every mass set to 25 u, melted the middle of the stack at 5000 K, held it at 3200 K for 4.5 ps, cooled it to 1400 K in 9 ps and then to 100 K, and relaxed it. r²SCAN at 500 eV (PAW, Γ point, dipole correction) then relaxed it for up to 12 steps, towards 0.12 eV/Å. Atoms tagged 0 stayed where the potentials put them, and those tagged 2 moved as one body. The undoped stacks' and crystalline oxides' values were calculated beforehand in the DFT code, with the same PAW files. A threshold shift is the vacuum step of a blank, which is the same stack with a layer of HfO₂, less this stack's.", "check_against_measurements": "This method missed its check: for six elements, differences between mean shifts were 0.32 V off, where 0.25 was allowed and predicting no change gives 0.44. That supports a large change's direction, and not its size. The other quantities are unchecked.", "limits": "There is no silicon channel, gate metal or fixed charge, and the layer was put at the interface by hand. The potentials have no explicit long-range electrostatics. PET-MAD's energies favour large dipoles more than r²SCAN's do, so it probably exaggerates differences between layers. The slab's free faces can set its gap. The melt's height is fixed by an assumed volume for each oxide, which the added thickness mostly repeats.", "note": "This is one small glass. Its step scatters from glass to glass by 0.6 to 1.2 V, depending on the layer, so only the mean of many is a prediction. A state's shares are as the DFT code divides it among the atoms, and another division would give other shares.", "zero_of_the_shifts": "The blank only adds HfO₂ to HfO₂, which should shift nothing, yet its vacuum step lies 0.26 ± 0.05 V from that of the stack with no layer, for an unknown cause. So the zero of these shifts is unsure by about that much, and those from the blank were mostly more negative than the measured ones. This layer's mean shift is negative from the blank and positive from the stack with no layer, so the calculation doesn't show which way it moves a threshold.", "threshold_shift_of_all_cells_V": {"mean": -0.119, "standard_error": 0.067, "cells": 127, "mean_from_the_stack_with_no_layer": 0.142}, "r2SCAN": {"vacuum_step_hafnia_less_silica_eV": -1.708, "slab_gap_eV": 3.569, "highest_filled_state_shares": {"O": 0.93, "Si": 0.07, "Hf": 0.0, "Ta": 0.0}, "lowest_empty_state_shares": {"O": 0.32, "Si": 0.0, "Hf": 0.1, "Ta": 0.58}, "threshold_shift_V": 0.031, "largest_force_left_eV_per_angstrom": 0.11, "dopants": {"Ta": {"effective_coordination_number": 5.13, "oxygen_bond_angstrom": 1.94, "share_of_its_oxygens_on_Si": 0.3, "share_of_its_oxygens_on_Hf": 0.57}}, "Si_O_Si_bridges": 40, "oxygens_on_one_Si": 15, "O_O_bonds": 0}, "structure_from_the_learned_potentials": {"cell_angstrom": [10.5, 10.5, 30.0], "elements": "O O O O Si O O Si Si Si O O Si O O O O Si Si O O O O O Si Si O Si O O O O O Si Si Si O Si Si Si Si O O O O O O Si O O O O O O O O O O Si Si Si O O Si O O Si O O O Si O O O Hf O O Hf O O O Hf O O Hf O Hf Hf O O O O Hf Hf Hf O O O Hf Hf O O O O O O O Hf Hf Hf Hf O O Hf Hf O O O O Hf O O Hf Hf O Hf O Hf O O O Hf O O O O O O Hf O O O O O O Ta O O O O O O O O Ta O O Ta O Ta O O O O O O Ta O Ta O Ta Ta", "tags": "0100101111100111011011101001101010000000011100100110101000010000011011102121121212222122211211122112222222111111122211111211211212121212222212111111111111111111111111111111", "positions_angstrom": [[6.782, 2.084, 7.558], [10.101, 8.059, 10.424], [2.41, 1.189, 8.355], [6.141, 0.869, 5.318], [0.294, 8.544, 11.818], [6.708, 7.78, 6.587], [1.601, 7.715, 12.216], [0.125, 1.079, 11.401], [9.852, 4.751, 9.694], [6.658, 8.171, 12.267], [4.56, 3.326, 14.645], [4.824, 8.987, 5.439], [7.979, 6.825, 7.005], [3.551, 6.189, 15.23], [4.596, 5.961, 10.177], [8.786, 5.817, 10.255], [10.348, 5.186, 8.24], [2.461, 0.512, 9.798], [8.682, 7.427, 9.944], [9.706, 1.882, 7.961], [0.513, 10.098, 11.95], [3.804, 0.361, 15.125], [6.607, 9.642, 12.917], [5.014, 4.557, 7.755], [7.108, 10.438, 14.246], [10.426, 5.354, 6.625], [1.465, 5.712, 6.173], [9.053, 1.984, 13.675], [2.1, 9.444, 9.439], [2.702, 5.34, 8.45], [7.839, 2.776, 12.933], [10.083, 3.88, 6.068], [1.457, 1.456, 10.622], [9.359, 0.531, 8.795], [7.016, 2.098, 5.945], [4.957, 0.007, 6.046], [5.346, 5.989, 5.497], [6.513, 0.741, 8.415], [1.21, 9.049, 8.078], [5.143, 7.518, 6.106], [9.977, 2.309, 6.414], [5.172, 7.618, 12.031], [1.683, 3.922, 15.217], [10.316, 3.566, 10.501], [9.336, 6.486, 6.129], [7.905, 10.429, 8.434], [3.863, 0.745, 10.518], [2.366, 6.455, 7.324], [0.948, 1.643, 6.079], [7.498, 8.056, 10.86], [6.131, 1.387, 9.836], [7.331, 5.355, 7.194], [2.128, 10.312, 17.083], [8.602, 1.874, 5.605], [4.177, 3.405, 9.821], [1.222, 7.476, 7.869], [6.362, 3.542, 5.545], [3.753, 7.246, 6.97], [2.174, 0.802, 6.759], [4.679, 6.081, 11.81], [5.979, 4.816, 6.475], [10.334, 9.829, 8.354], [5.356, 10.391, 7.644], [4.13, 4.898, 9.072], [1.809, 9.721, 6.731], [9.721, 8.207, 12.996], [4.822, 2.066, 10.551], [3.577, 0.885, 5.939], [9.387, 0.858, 10.367], [3.317, 5.904, 12.646], [3.029, 9.678, 15.876], [8.545, 7.534, 8.324], [7.558, 5.52, 22.855], [9.25, 4.101, 20.694], [2.306, 6.639, 23.152], [2.251, 7.162, 20.94], [3.863, 6.868, 18.984], [9.308, 1.387, 23.153], [9.254, 6.833, 20.994], [7.556, 8.046, 22.663], [6.475, 6.91, 16.82], [4.056, 4.055, 24.252], [4.048, 2.799, 22.669], [5.806, 8.012, 24.615], [2.306, 1.39, 23.153], [8.986, 7.549, 15.923], [5.808, 6.638, 23.147], [4.056, 9.304, 24.25], [2.309, 5.205, 24.682], [0.577, 6.915, 18.998], [0.374, 1.667, 18.864], [0.553, 8.045, 22.666], [7.437, 8.043, 20.444], [2.316, 0.566, 18.89], [4.159, 3.017, 20.64], [5.81, 5.204, 24.675], [0.554, 2.796, 22.671], [0.843, 9.862, 19.71], [5.644, 0.273, 19.412], [5.807, 1.388, 23.152], [9.307, 2.76, 24.623], [2.304, 8.012, 24.621], [5.806, 10.452, 24.678], [2.308, 10.454, 24.679], [4.056, 0.273, 22.86], [7.556, 2.796, 22.668], [0.64, 4.427, 19.073], [9.307, 5.432, 19.056], [7.459, 3.043, 20.474], [0.5, 2.941, 20.537], [4.249, 8.083, 20.607], [9.227, 4.97, 16.965], [4.98, 4.809, 17.022], [0.556, 9.301, 24.25], [7.557, 9.3, 24.248], [9.307, 10.45, 24.68], [5.207, 2.446, 12.055], [7.115, 9.492, 15.591], [5.854, 6.857, 20.987], [6.972, 4.518, 16.831], [8.309, 7.203, 18.684], [7.557, 0.271, 22.861], [10.277, 4.416, 15.368], [4.472, 6.812, 17.015], [9.306, 8.009, 24.618], [0.326, 8.151, 20.582], [2.689, 4.418, 20.432], [7.558, 4.054, 24.248], [5.773, 4.076, 20.582], [9.306, 5.203, 24.677], [4.062, 1.707, 19.161], [0.557, 4.052, 24.255], [2.192, 1.743, 20.951], [5.806, 2.763, 24.62], [5.861, 9.382, 20.917], [0.557, 0.269, 22.86], [0.559, 5.518, 22.862], [2.305, 2.763, 24.625], [9.309, 6.637, 23.148], [4.048, 8.048, 22.666], [7.635, 4.298, 18.813], [4.056, 5.522, 22.86], [3.465, 2.513, 16.833], [9.246, 5.175, 13.83], [2.314, 8.72, 14.733], [3.383, 4.146, 15.914], [4.035, 8.631, 16.582], [8.614, 0.444, 13.96], [9.47, 1.574, 21.009], [10.324, 1.967, 12.694], [5.814, 1.596, 21.044], [9.046, 9.401, 20.535], [5.34, 0.332, 17.398], [6.45, 2.65, 16.813], [2.139, 5.77, 19.209], [7.653, 1.248, 19.257], [7.304, 7.214, 13.428], [5.033, 1.552, 16.094], [9.48, 2.677, 15.062], [9.43, 0.37, 19.307], [3.686, 9.724, 19.591], [6.92, 4.491, 14.848], [6.645, 9.005, 18.673], [2.569, 5.374, 17.44], [5.791, 5.027, 12.366], [0.709, 6.392, 14.622], [7.71, 8.454, 17.112], [9.03, 9.829, 17.788], [6.15, 3.485, 13.403], [6.218, 1.282, 14.495], [2.282, 7.025, 13.901], [9.007, 6.971, 14.15]]}, "structure_after_r2SCAN": {"cell_angstrom": [10.5, 10.5, 30.0], "elements": "O O O O Si O O Si Si Si O O Si O O O O Si Si O O O O O Si Si O Si O O O O O Si Si Si O Si Si Si Si O O O O O O Si O O O O O O O O O O Si Si Si O O Si O O Si O O O Si O O O Hf O O Hf O O O Hf O O Hf O Hf Hf O O O O Hf Hf Hf O O O Hf Hf O O O O O O O Hf Hf Hf Hf O O Hf Hf O O O O Hf O O Hf Hf O Hf O Hf O O O Hf O O O O O O Hf O O O O O O Ta O O O O O O O O Ta O O Ta O Ta O O O O O O Ta O Ta O Ta Ta", "tags": "0100101111100111011011101001101010000000011100100110101000010000011011102121121212222122211211122112222222111111122211111211211212121212222212111111111111111111111111111111", "positions_angstrom": [[6.782, 2.084, 7.558], [10.059, 8.039, 10.419], [2.41, 1.189, 8.355], [6.141, 0.869, 5.318], [0.252, 8.466, 11.828], [6.708, 7.78, 6.587], [1.553, 7.596, 12.178], [0.119, 1.0, 11.412], [9.844, 4.711, 9.68], [6.627, 8.057, 12.261], [4.484, 3.153, 14.582], [4.824, 8.987, 5.439], [7.979, 6.825, 7.005], [3.426, 5.989, 15.21], [4.611, 5.943, 10.18], [8.784, 5.777, 10.247], [10.348, 5.186, 8.24], [2.458, 0.483, 9.785], [8.658, 7.383, 9.938], [9.706, 1.882, 7.961], [0.49, 10.017, 11.969], [3.762, 0.132, 15.097], [6.589, 9.536, 12.882], [5.014, 4.557, 7.755], [7.071, 10.294, 14.234], [10.426, 5.354, 6.625], [1.465, 5.712, 6.173], [9.002, 1.838, 13.678], [2.105, 9.42, 9.431], [2.702, 5.34, 8.45], [7.788, 2.622, 12.924], [10.083, 3.88, 6.068], [1.458, 1.388, 10.652], [9.359, 0.531, 8.795], [7.016, 2.098, 5.945], [4.957, 0.007, 6.046], [5.346, 5.989, 5.497], [6.513, 0.741, 8.415], [1.21, 9.049, 8.078], [5.143, 7.518, 6.106], [9.977, 2.309, 6.414], [5.122, 7.516, 12.096], [1.582, 3.71, 15.131], [10.288, 3.507, 10.47], [9.336, 6.486, 6.129], [7.905, 10.429, 8.434], [3.871, 0.708, 10.471], [2.366, 6.455, 7.324], [0.948, 1.643, 6.079], [7.435, 7.96, 10.84], [6.133, 1.403, 9.826], [7.331, 5.355, 7.194], [2.018, 10.116, 17.036], [8.602, 1.874, 5.605], [4.162, 3.396, 9.814], [1.222, 7.476, 7.869], [6.362, 3.542, 5.545], [3.753, 7.246, 6.97], [2.174, 0.802, 6.759], [4.659, 5.981, 11.815], [5.979, 4.816, 6.475], [10.334, 9.829, 8.354], [5.356, 10.391, 7.644], [4.13, 4.898, 9.072], [1.809, 9.721, 6.731], [9.688, 8.086, 12.996], [4.798, 2.043, 10.519], [3.577, 0.885, 5.939], [9.386, 0.81, 10.376], [3.274, 5.75, 12.602], [2.955, 9.476, 15.859], [8.545, 7.534, 8.324], [7.358, 5.217, 22.818], [9.066, 3.799, 20.682], [2.106, 6.336, 23.114], [2.058, 6.857, 20.911], [3.68, 6.6, 18.948], [9.108, 1.084, 23.116], [9.065, 6.532, 20.949], [7.356, 7.743, 22.626], [6.324, 6.694, 16.764], [3.856, 3.752, 24.214], [3.848, 2.496, 22.631], [5.606, 7.709, 24.577], [2.106, 1.087, 23.116], [8.89, 7.341, 15.92], [5.608, 6.335, 23.109], [3.855, 9.001, 24.212], [2.109, 4.902, 24.644], [0.413, 6.64, 18.958], [0.187, 1.382, 18.842], [0.353, 7.742, 22.628], [7.244, 7.762, 20.393], [2.13, 0.276, 18.884], [3.975, 2.724, 20.603], [5.609, 4.9, 24.638], [0.354, 2.493, 22.633], [0.649, 9.566, 19.686], [5.45, -0.01, 19.368], [5.607, 1.085, 23.114], [9.107, 2.457, 24.586], [2.104, 7.709, 24.584], [5.606, 10.149, 24.641], [2.107, 10.151, 24.642], [3.856, -0.03, 22.822], [7.356, 2.493, 22.63], [0.454, 4.151, 19.07], [9.139, 5.17, 19.062], [7.273, 2.764, 20.44], [0.311, 2.657, 20.506], [4.064, 7.795, 20.575], [9.095, 4.739, 16.977], [4.85, 4.595, 16.972], [0.356, 8.998, 24.213], [7.357, 8.997, 24.211], [9.107, 10.148, 24.642], [5.134, 2.361, 12.044], [7.026, 9.302, 15.548], [5.664, 6.571, 20.945], [6.85, 4.315, 16.822], [8.153, 6.957, 18.64], [7.357, -0.032, 22.824], [10.195, 4.26, 15.378], [4.326, 6.583, 16.99], [9.106, 7.706, 24.58], [0.135, 7.855, 20.544], [2.521, 4.131, 20.391], [7.358, 3.751, 24.211], [5.582, 3.786, 20.575], [9.105, 4.9, 24.64], [3.861, 1.422, 19.113], [0.357, 3.749, 24.217], [2.001, 1.442, 20.92], [5.605, 2.46, 24.582], [5.674, 9.092, 20.874], [0.357, -0.034, 22.823], [0.358, 5.215, 22.824], [2.105, 2.46, 24.588], [9.108, 6.334, 23.111], [3.848, 7.745, 22.628], [7.446, 4.074, 18.822], [3.856, 5.219, 22.823], [3.403, 2.32, 16.775], [9.16, 5.005, 13.847], [2.238, 8.532, 14.712], [3.277, 3.932, 15.832], [3.925, 8.419, 16.598], [8.584, 0.297, 13.981], [9.285, 1.281, 20.988], [10.28, 1.872, 12.707], [5.61, 1.304, 21.006], [8.861, 9.103, 20.502], [5.26, 0.123, 17.353], [6.371, 2.448, 16.802], [1.973, 5.489, 19.164], [7.471, 0.977, 19.24], [7.285, 7.081, 13.393], [4.958, 1.358, 16.059], [9.405, 2.531, 15.072], [9.244, 0.087, 19.29], [3.508, 9.432, 19.546], [6.842, 4.338, 14.849], [6.456, 8.728, 18.631], [2.398, 5.087, 17.399], [5.771, 4.922, 12.352], [0.636, 6.227, 14.566], [7.557, 8.211, 17.065], [8.858, 9.575, 17.764], [6.107, 3.354, 13.38], [6.175, 1.132, 14.48], [2.214, 6.86, 13.844], [8.977, 6.812, 14.132]]}, "run_times": ["melt and quench of 2 cells with the learned potential PET-MAD, 64 runs (172 atoms): 2,169 to 5,211 s each on 4 vCPUs (AMD EPYC, Intel Xeon).", "r²SCAN relaxation, 128 runs (172 atoms): 123 to 933 s each on 16 vCPUs (AMD EPYC, Intel Xeon).", "HSE06 single point, 4 runs (172 atoms): 501 to 856 s each on 16 vCPUs (AMD EPYC, Intel Xeon)."]}